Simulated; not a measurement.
{"formula": "K2LiInP2", "space_group": "Ibam", "property": "spin–orbit splittings at the band edges", "method": {"name": "r²SCAN with spin–orbit coupling", "program": "dft", "known_error": "In our tests on 11 semiconductors with no atom heavier than tellurium, r²SCAN's split-off energies were typically 5% under the measured ones (in Carrier and Wei, arXiv:cond-mat/0403409), while its gaps are usually too narrow, and its spin splittings have had only one test against measurement (Sakano et al., arXiv:1205.3005)."}, "notes": ["The bands, and so the gap, were made self-consistent with spin–orbit coupling, with no atom moved.", "The crystal has an inversion, which with time reversal keeps every level twofold, so no band's spins are split.", "Coordinates of k are in the reciprocal axes of the conventional cell.", "The remaining notes are on the crystal's structure and ground state.", "The gap in r²SCAN+rVV10 is typically 20 to 30% too narrow, by our tests."], "caution": "The crystal's structure or ground state is in some doubt; see the notes after the results.", "structure": {"cell": {"a": 6.238, "b": 14.913, "c": 6.389}, "sites": [["K", "8j", 0.2331, 0.1757, 0], ["Li", "4a", 0, 0, 0.25], ["In", "4b", 0.5, 0, 0.25], ["P", "8j", 0.2397, 0.4035, 0]], "relaxed_in": "r²SCAN+rVV10", "starting_structure": "a calculated one, made by putting other elements into a structure from the Materials Project or the Crystallography Open Database and relaxing it with the learned potential PET-OMat"}, "values": {"r²SCAN_gap_without_the_coupling_eV": 1.8, "r²SCAN_gap_with_the_coupling_eV": 1.8, "valence_top_at": "zone-boundary point k = (0, 1, 0)", "conduction_bottom_at": "Γ", "valence_spin_splitting_meV": 0, "valence_spin_splitting_coefficient_α_eV_Å": 0, "conduction_spin_splitting_meV": 0, "conduction_spin_splitting_coefficient_α_eV_Å": 0}, "ground_state": {"method": "r²SCAN+rVV10", "program": "dft", "energy_above_hull_meV_per_atom": 19, "magnetic_order": "none"}, "notes_on_the_results": {"notes": ["Without the coupling, neither edge is a threefold level that lies clear of the other bands, so no split-off energy is given.", "The remaining notes are on the crystal's structure and ground state.", "The crystal lies 19 meV per atom above another structure of this formula, one built by analogy with a form of K₂LiInAs₂, in space group Cmce."]}, "run_times": {"this_property": ["r²SCAN single point, 2 runs (12 atoms): 6 s (32 k-points) and 9 s (147 k-points) on 4 vCPUs.", "r²SCAN single point with band energies (12 atoms, 32 k-points, bands at 61 k-points): 6 s on 16 vCPUs (AMD EPYC).", "r²SCAN single point with band energies, 2 runs (12 atoms, 32 k-points): 7 s (bands at 15 k-points) and 8 s (bands at 28 k-points) on 4 vCPUs (Intel Xeon).", "r²SCAN+SOC single point with band energies (12 atoms, 32 k-points, with a search for the band edges over many further k-points): 13 s on 16 vCPUs (AMD EPYC).", "Together these used 7.1 vCPU-minutes."]}}